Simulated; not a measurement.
{"material": "amorphous SiO₂/largely crystalline HfO₂ with an oxide layer of 75% Ac and 25% Sr", "family": "dipole layers between amorphous silica and largely crystalline hafnia", "design": {"dopant": "Ac", "codopant": "Sr", "share": 25}, "added_cations_1e14_per_cm2": {"Ac": 5.44, "Sr": 1.81}, "method": "Learned potentials made this structure. NEP89 quenched the two films, and PET-MAD relaxed them, and then, with every mass set to 25 u, melted the middle of the stack at 5000 K, held it at 3200 K for 4.5 ps, cooled it to 1400 K in 9 ps and then to 100 K, and relaxed it. r²SCAN at 500 eV (PAW, Γ point, dipole correction) then relaxed it for up to 12 steps, towards 0.12 eV/Å. Atoms tagged 0 stayed where the potentials put them, and those tagged 2 moved as one body. The undoped stacks' and crystalline oxides' values were calculated beforehand in the DFT code, with the same PAW files. A threshold shift is the vacuum step of a blank, which is the same stack with a layer of HfO₂, less this stack's.", "check_against_measurements": "This method missed its check: for six elements, differences between mean shifts were 0.32 V off, where 0.25 was allowed and predicting no change gives 0.44. That supports a large change's direction, and not its size. The other quantities are unchecked. No measured shift was compared for Ac. Measured with Sr alone, in other stacks: the most negative of five caps of unknown dose (Kirsch et al., Applied Physics Letters, 2008), whose shifts were 0.25 to 0.6 V in size (Sivasubramani et al., VLSI Symposium 2007).", "limits": "There is no silicon channel, gate metal or fixed charge, and the layer was put at the interface by hand. The potentials have no explicit long-range electrostatics. PET-MAD's energies favour large dipoles more than r²SCAN's do, so it probably exaggerates differences between layers. The slab's free faces can set its gap. The melt's height is fixed by an assumed volume for each oxide, which the added thickness mostly repeats.", "note": "This is one small glass. Its step scatters from glass to glass by 0.6 to 1.2 V, depending on the layer, so only the mean of many is a prediction. A state's shares are as the DFT code divides it among the atoms, and another division would give other shares.", "zero_of_the_shifts": "The blank only adds HfO₂ to HfO₂, which should shift nothing, yet its vacuum step lies 0.26 ± 0.05 V from that of the stack with no layer, for an unknown cause. So the zero of these shifts is unsure by about that much, and those from the blank were mostly more negative than the measured ones.", "threshold_shift_of_all_cells_V": {"mean": -0.721, "standard_error": 0.079, "cells": 128, "mean_from_the_stack_with_no_layer": -0.456}, "r2SCAN": {"vacuum_step_hafnia_less_silica_eV": -0.616, "slab_gap_eV": 3.62, "highest_filled_state_shares": {"O": 0.94, "Si": 0.01, "Hf": 0.01, "Sr": 0.0, "Ac": 0.04}, "lowest_empty_state_shares": {"O": 0.39, "Si": 0.0, "Hf": 0.61, "Sr": 0.0, "Ac": 0.0}, "threshold_shift_V": -0.486, "largest_force_left_eV_per_angstrom": 0.111, "dopants": {"Ac": {"effective_coordination_number": 6.46, "oxygen_bond_angstrom": 2.587, "share_of_its_oxygens_on_Si": 0.5, "share_of_its_oxygens_on_Hf": 0.5}, "Sr": {"effective_coordination_number": 4.87, "oxygen_bond_angstrom": 2.521, "share_of_its_oxygens_on_Si": 0.42, "share_of_its_oxygens_on_Hf": 0.58}}, "Si_O_Si_bridges": 42, "oxygens_on_one_Si": 12, "O_O_bonds": 0}, "structure_from_the_learned_potentials": {"cell_angstrom": [10.5, 10.5, 29.0], "elements": "O Si O Si O O Si Si O Si O Si O O O O Si O O O O Si Si O O O Si O O O O O Si O O O O Si O O O O Si O O Si Si Si O O O Si O O Si O O O O O O Si Si O O O O O Si Si Si Si O O O O O Hf O Hf O Hf O O O O Hf O O O Hf O O O Hf Hf O O O O O Hf O O O Hf O O O O O Hf Hf Hf Hf Hf Hf O O Hf O O O O Hf Hf O Hf O O Hf O Hf O O O O Hf Hf Hf O O O O O O O O Sr Ac Ac O Ac Ac Sr O Ac O O O Ac O O", "tags": "1100011110000011101010000110011010101000100101000000110010011111111111001212111211112212122112111112212212221221121221222122121222221111221212111111111111111111111", "positions_angstrom": [[7.471, 8.947, 13.536], [7.151, 2.139, 11.014], [5.775, 4.204, 5.31], [0.482, 7.724, 5.953], [7.397, 4.171, 7.32], [2.821, 3.66, 9.712], [5.398, 0.354, 10.092], [9.082, 8.972, 13.447], [6.68, 3.408, 11.903], [7.151, 4.893, 5.873], [1.87, 5.605, 8.189], [2.647, 4.184, 8.199], [4.549, 8.046, 6.211], [10.038, 4.964, 7.185], [7.191, 2.569, 9.456], [6.814, 5.377, 10.249], [6.167, 6.752, 9.686], [0.224, 9.252, 5.409], [7.474, 7.772, 9.608], [6.677, 8.81, 7.324], [4.682, 1.706, 9.539], [1.114, 0.074, 5.862], [10.056, 5.0, 5.554], [2.691, 8.866, 8.114], [0.391, 0.531, 7.23], [3.454, 2.363, 11.85], [3.284, 2.163, 10.294], [0.072, 7.45, 7.529], [1.223, 1.496, 5.08], [10.268, 5.735, 9.715], [0.582, 0.791, 11.801], [8.544, 4.627, 5.049], [2.682, 9.837, 9.5], [0.797, 4.043, 5.073], [1.598, 9.142, 13.159], [3.434, 2.932, 5.365], [6.681, 10.299, 9.307], [5.918, 7.465, 6.842], [4.088, 4.281, 7.464], [10.306, 6.548, 5.071], [9.767, 9.031, 11.926], [8.363, 1.619, 7.415], [0.286, 5.98, 8.209], [0.11, 3.314, 10.918], [2.669, 10.062, 5.915], [7.2, 4.981, 11.765], [9.507, 0.617, 8.037], [7.537, 9.067, 8.67], [5.611, 6.534, 8.135], [2.092, 7.518, 5.901], [8.942, 9.605, 8.142], [4.738, 3.371, 6.267], [8.631, 1.777, 11.631], [9.907, 1.185, 9.477], [7.131, 2.637, 7.805], [1.788, 3.089, 7.327], [8.818, 4.95, 11.88], [5.706, 2.26, 7.038], [6.842, 6.506, 5.905], [6.422, 5.676, 12.959], [2.329, 0.94, 9.607], [10.13, 1.768, 10.93], [0.97, 3.64, 15.736], [5.059, 7.238, 10.722], [0.868, 5.615, 12.043], [4.195, 9.754, 10.178], [6.155, 0.915, 11.442], [1.611, 9.095, 10.506], [0.788, 9.64, 11.883], [10.263, 4.909, 11.145], [1.808, 2.898, 5.689], [3.081, 8.616, 6.549], [6.65, 4.137, 17.655], [2.009, 8.932, 23.947], [1.836, 10.221, 20.269], [5.51, 8.93, 23.943], [3.972, 5.004, 18.483], [0.665, 8.994, 18.822], [0.383, 8.619, 16.871], [3.76, 2.532, 23.509], [9.672, 7.73, 14.305], [3.682, 3.596, 19.98], [5.598, 3.944, 20.412], [8.561, 5.343, 20.161], [3.762, 4.002, 22.118], [7.262, 4.001, 22.127], [5.815, 6.14, 17.372], [2.018, 6.489, 23.891], [1.971, 7.542, 19.249], [0.259, 4.005, 22.13], [7.259, 2.528, 23.513], [4.715, 5.15, 15.918], [0.64, 2.093, 15.44], [9.009, 6.488, 23.898], [3.659, 6.693, 19.668], [0.147, 1.561, 19.8], [6.017, 7.733, 15.966], [9.129, 0.152, 20.333], [2.11, 2.263, 19.928], [2.013, 3.681, 23.939], [7.264, 1.276, 21.927], [7.415, 3.759, 19.448], [3.768, 6.53, 21.933], [0.252, 1.279, 21.932], [8.123, 1.197, 16.258], [5.512, 5.119, 22.415], [0.257, 9.25, 22.133], [7.263, 6.528, 21.936], [5.231, 10.488, 20.244], [3.758, 9.25, 22.126], [9.008, 3.679, 23.947], [6.325, 2.033, 16.644], [3.53, 3.811, 16.82], [3.761, 7.781, 23.519], [3.428, 0.614, 19.411], [0.259, 7.784, 23.526], [9.01, 5.12, 22.422], [4.252, 7.479, 17.865], [5.511, 1.236, 23.879], [7.26, 7.78, 23.523], [3.759, 1.275, 21.927], [0.318, 0.455, 18.187], [7.262, 9.248, 22.128], [5.511, 6.486, 23.892], [4.531, 9.078, 16.703], [0.258, 2.532, 23.517], [3.068, 10.104, 17.761], [5.511, 10.364, 22.41], [0.262, 6.531, 21.941], [9.008, 8.932, 23.951], [2.008, 10.368, 22.416], [5.507, 3.678, 23.939], [7.765, 7.229, 19.673], [10.291, 4.538, 15.135], [7.312, 9.106, 18.813], [3.527, 8.951, 15.066], [2.008, 1.24, 23.883], [9.008, 10.368, 22.416], [7.196, 0.271, 19.788], [2.013, 5.121, 22.417], [6.685, 2.904, 14.842], [9.006, 1.237, 23.89], [4.354, 2.341, 15.805], [5.796, 6.591, 19.586], [9.687, 7.866, 19.45], [2.386, 4.115, 15.006], [6.987, 1.852, 18.729], [7.745, 6.686, 17.76], [0.26, 5.495, 19.108], [1.25, 6.513, 14.227], [4.617, 3.751, 13.671], [3.435, 6.284, 13.11], [8.154, 9.088, 16.388], [5.276, 7.783, 13.4], [2.788, 6.484, 10.792], [9.584, 10.315, 14.298], [1.393, 10.304, 15.523], [5.854, 0.04, 16.741], [4.13, 2.343, 18.421], [2.348, 5.109, 20.329], [8.878, 2.264, 14.376], [1.464, 3.929, 17.285], [9.375, 3.0, 19.451]]}, "structure_after_r2SCAN": {"cell_angstrom": [10.5, 10.5, 29.0], "elements": "O Si O Si O O Si Si O Si O Si O O O O Si O O O O Si Si O O O Si O O O O O Si O O O O Si O O O O Si O O Si Si Si O O O Si O O Si O O O O O O Si Si O O O O O Si Si Si Si O O O O O Hf O Hf O Hf O O O O Hf O O O Hf O O O Hf Hf O O O O O Hf O O O Hf O O O O O Hf Hf Hf Hf Hf Hf O O Hf O O O O Hf Hf O Hf O O Hf O Hf O O O O Hf Hf Hf O O O O O O O O Sr Ac Ac O Ac Ac Sr O Ac O O O Ac O O", "tags": "1100011110000011101010000110011010101000100101000000110010011111111111001212111211112212122112111112212212221221121221222122121222221111221212111111111111111111111", "positions_angstrom": [[7.427, 8.926, 13.458], [7.148, 2.118, 10.997], [5.775, 4.204, 5.31], [0.482, 7.724, 5.953], [7.397, 4.171, 7.32], [2.824, 3.641, 9.696], [5.378, 0.354, 10.066], [9.04, 8.906, 13.334], [6.661, 3.382, 11.868], [7.151, 4.893, 5.873], [1.87, 5.605, 8.189], [2.647, 4.184, 8.199], [4.549, 8.046, 6.211], [10.038, 4.964, 7.185], [7.182, 2.562, 9.44], [6.802, 5.36, 10.218], [6.16, 6.745, 9.684], [0.224, 9.252, 5.409], [7.471, 7.764, 9.593], [6.677, 8.81, 7.324], [4.67, 1.696, 9.484], [1.114, 0.074, 5.862], [10.056, 5.0, 5.554], [2.691, 8.866, 8.114], [0.391, 0.531, 7.23], [3.411, 2.241, 11.796], [3.26, 2.123, 10.243], [0.072, 7.45, 7.529], [1.223, 1.496, 5.08], [10.256, 5.716, 9.7], [0.585, 0.765, 11.766], [8.544, 4.627, 5.049], [2.664, 9.837, 9.484], [0.797, 4.043, 5.073], [1.553, 9.046, 13.063], [3.434, 2.932, 5.365], [6.664, 10.296, 9.28], [5.918, 7.465, 6.842], [4.088, 4.281, 7.464], [10.306, 6.548, 5.071], [9.705, 9.032, 11.805], [8.363, 1.619, 7.415], [0.286, 5.98, 8.209], [0.124, 3.3, 10.893], [2.669, 10.062, 5.915], [7.185, 4.951, 11.739], [9.507, 0.617, 8.037], [7.537, 9.067, 8.67], [5.611, 6.534, 8.135], [2.092, 7.518, 5.901], [8.942, 9.605, 8.142], [4.738, 3.371, 6.267], [8.63, 1.753, 11.595], [9.916, 1.189, 9.459], [7.131, 2.637, 7.805], [1.788, 3.089, 7.327], [8.797, 4.894, 11.831], [5.706, 2.26, 7.038], [6.842, 6.506, 5.905], [6.421, 5.645, 12.929], [2.311, 0.934, 9.51], [10.137, 1.759, 10.918], [0.892, 3.536, 15.673], [5.037, 7.23, 10.692], [0.836, 5.605, 12.046], [4.172, 9.762, 10.165], [6.141, 0.904, 11.406], [1.571, 9.095, 10.444], [0.736, 9.605, 11.823], [10.257, 4.891, 11.143], [1.808, 2.898, 5.689], [3.081, 8.616, 6.549], [6.528, 3.896, 17.577], [1.871, 8.637, 23.811], [1.698, 9.961, 20.139], [5.371, 8.635, 23.806], [3.861, 4.758, 18.376], [0.593, 8.711, 18.641], [0.416, 8.299, 16.701], [3.622, 2.237, 23.373], [9.59, 7.622, 14.14], [3.536, 3.343, 19.844], [5.45, 3.762, 20.29], [8.442, 5.068, 20.046], [3.624, 3.707, 21.982], [7.124, 3.706, 21.991], [5.722, 5.922, 17.24], [1.88, 6.194, 23.755], [1.888, 7.291, 19.142], [0.121, 3.71, 21.994], [7.121, 2.233, 23.377], [4.65, 4.935, 15.833], [0.6, 1.994, 15.324], [8.871, 6.193, 23.762], [3.559, 6.426, 19.541], [0.02, 1.269, 19.652], [5.943, 7.541, 15.882], [8.993, -0.119, 20.203], [1.966, 1.999, 19.812], [1.875, 3.385, 23.802], [7.126, 0.98, 21.791], [7.289, 3.492, 19.342], [3.63, 6.235, 21.796], [0.114, 0.984, 21.796], [8.025, 0.989, 16.182], [5.374, 4.824, 22.279], [0.119, 8.955, 21.997], [7.124, 6.233, 21.8], [5.104, 10.198, 20.122], [3.62, 8.955, 21.99], [8.87, 3.384, 23.81], [6.229, 1.806, 16.523], [3.445, 3.59, 16.705], [3.623, 7.486, 23.383], [3.31, 0.369, 19.313], [0.121, 7.488, 23.39], [8.872, 4.825, 22.286], [4.127, 7.218, 17.733], [5.373, 0.941, 23.743], [7.122, 7.485, 23.387], [3.62, 0.98, 21.791], [0.195, 0.178, 18.028], [7.124, 8.952, 21.992], [5.373, 6.191, 23.756], [4.443, 8.841, 16.619], [0.12, 2.237, 23.381], [2.974, 9.863, 17.673], [5.372, 10.069, 22.274], [0.124, 6.236, 21.805], [8.87, 8.636, 23.815], [1.87, 10.072, 22.279], [5.369, 3.383, 23.803], [7.666, 6.968, 19.514], [10.204, 4.464, 15.153], [7.185, 8.844, 18.675], [3.425, 8.703, 15.005], [1.87, 0.945, 23.747], [8.87, 10.072, 22.28], [7.065, -0.003, 19.651], [1.875, 4.826, 22.28], [6.602, 2.754, 14.786], [8.868, 0.942, 23.754], [4.242, 2.134, 15.69], [5.686, 6.405, 19.457], [9.591, 7.609, 19.253], [2.305, 4.032, 14.963], [6.842, 1.603, 18.64], [7.668, 6.391, 17.646], [0.129, 5.214, 18.949], [1.239, 6.511, 14.306], [4.56, 3.697, 13.588], [3.443, 6.12, 13.055], [8.085, 8.906, 16.235], [5.235, 7.727, 13.345], [2.733, 6.516, 10.848], [9.58, 10.21, 14.211], [1.35, 10.204, 15.446], [5.742, -0.18, 16.604], [4.013, 2.076, 18.328], [2.205, 4.843, 20.202], [8.818, 2.188, 14.33], [1.386, 3.725, 17.238], [9.262, 2.725, 19.325]]}, "run_times": ["melt and quench of 2 cells with the learned potential PET-MAD, 64 runs (163 atoms): 2,123 to 6,211 s each on 4 vCPUs (AMD EPYC, Intel Xeon).", "r²SCAN relaxation, 128 runs (163 atoms): 343 to 2,501 s each on 16 vCPUs (AMD EPYC, Intel Xeon).", "HSE06 single point, 4 runs (163 atoms): 776 to 2,224 s each on 16 vCPUs (AMD EPYC, Intel Xeon)."]}